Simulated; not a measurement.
{"film": "amorphous SiBCN with 8% H", "guest": "Al", "method": "Plane-wave PAW DFT in our DFT code, at Γ, in fixed periodic cells with one added atom of the guest. Many starts were proposed by a learned potential, and r²SCAN found every structure here, with a cutoff of 330 eV, coarse grids and a held total spin. Energies are single points at those structures, with a free spin and the program's search for lower electronic states, in r²SCAN, r²SCAN+rVV10 and PBEsol at 570 eV, and in HSE06 and DD-PBE0 at 510 eV. (The cutoffs are smooth, and the program's warnings quote their upper ends, 10% higher.) Another method may prefer another site, spin or path than r²SCAN's. DD-PBE0 is PBE0 with 1/ε∞ of exact exchange, here 0.27. A full shell with a wide gap was tested for a magnetic state only in r²SCAN. There is no spin–orbit coupling, and no thermal or zero-point term. A cell's highest filled and lowest empty Kohn–Sham levels are given where they lie at the guest, shifted for its images, which can put them outside the gap.", "cells": "The film is modelled by 5 periodic cells, with no surface, which were chosen from 12 for a low energy and a wide gap. Each was built from chosen groups, with no dangling bond, by Wooten, Winer and Weaire's bond switching on our own rough springs, at a chosen 2.3 g/cm³, so its chemistry is assumed, and a deposited film has more defects. The learned potential PET-MAD-S 1.6 then relaxed each, with or without a brief anneal, and kept whichever of 20 or more local disturbances lowered it, and r²SCAN+rVV10 relaxed it to zero stress. This record uses 3 of them. Once relaxed, the first has a threefold Si, a twofold B and two threefold C, and the second a twofold N.", "check_against_measurements": "We found no measured energy of solution or charge level to check these against. Ten ions' bonds in silica, two silicate glasses and As₂Se₃ were a mean of 3.7% from those in X-ray absorption, and mostly too long, which missed our mark of 3%. The measured ions have compensating charges nearby, which these lack, and six are in a glass of another composition.", "known_errors": "Cells scatter by a median 0.14 eV, and in 10 trials another seed's first search moved the stablest energy by a mean of 0.15 eV (each about 6% of a typical one), and at worst by 0.65 eV. In cells four times as large, 9 energies at charge +1 moved by a mean of 0.02 eV (about 1%), 16 at +2 by 0.10 eV (2%), and 10 at higher charges by 0.25 eV (5%), and at worst by 0.53 eV. About a tenth of charged sites have a potential that is centred away from the guest, and can be further off. VASP's r²SCAN, at the same structures, differed from 21 energies of solution by a mean of 0.04 eV (1.5%). A search twice as hard found a site over 0.1 eV lower for 16 of 81 charges, and ended that much higher for 3. Real films have rarer and deeper sites, and other defects, than a few small cells do, and their density may differ.", "film_alone": {"atoms_in_a_cell": {"Si": 28, "B": 24, "N": 54, "C": 8, "H": 10}, "density_g_per_cm3": 2.4, "r²SCAN_permittivity_at_Γ_as_a_median_of_three_cells": {"static": 6.78, "optical": 3.76}, "gap_at_Γ_eV": {"r²SCAN": 2.57, "r²SCAN+rVV10": 2.55, "PBEsol": 2.1, "HSE06": 3.32, "DD-PBE0": 4.23}, "flaws_summed_over_these_cells": {"Si with 3 bonds": 1, "Si with 5 bonds": 1, "B with 2 bonds": 1, "N with 4 bonds": 4, "C with 3 bonds": 2, "N with 2 bonds": 1, "B with 4 bonds": 2}}, "definitions": "An energy of solution is that of moving one atom from its own crystal (fcc Al, relaxed in each semilocal method on a dense mesh), or from the vacuum, to the lowest site found in a cell. Any electrons go to or from the middle of that method's gap. A real contact sets another Fermi level, and each eV higher adds the charge × 1 eV, so a negative energy needn't mean that the metal dissolves. A charge is the whole cell's, and needn't be the guest's oxidation state. Its images are corrected by Kumagai and Oba's scheme. Charges from 0 to +3 were tried. A learned potential relaxed over 100 starts in a cell, in its voids and its bonds, and at each charge r²SCAN relaxed the lowest few and some others. In cell 3 r²SCAN also started from low sites found there for Ti. The guest replaces no atom, so a slow reaction with the film could end lower. A charge has values only if r²SCAN leaves no loose electron, hole or spin in the film in at least half of the cells, though the film's own bonds may take up or give a pair of electrons. A level under 0 or over the gap lies in a band. Two of the film's atoms count as bonded up to 0.33 Å over their covalent radii's sum, unless both are Si, Ge, B or P and they share two or more N, O or C neighbours. A bond is listed as broken or made only if their distance also changes by over 0.5 Å, and a metal's contacts with metals, Si or Ge aren't listed.", "references'_moments_μB": {"the_free_atom": 1.0}, "mean_charge_levels_over_the_valence_edge_eV": {"r²SCAN": {"+3/+1": -0.22}, "r²SCAN+rVV10": {"+3/+1": -0.22, "+1/0": 0.4}, "PBEsol": {"+3/+1": -0.38, "+1/0": 0.3}, "HSE06": {"+3/+1": 0.28, "+1/0": 1.07}, "DD-PBE0": {"+3/+1": 0.75, "+1/0": 1.55}}, "by_charge": {"+1": {"mean_from_its_crystal_eV": {"r²SCAN": -2.64, "r²SCAN+rVV10": -2.72, "PBEsol": -2.41}, "mean_from_the_free_atom_eV": {"r²SCAN": -6.22, "r²SCAN+rVV10": -6.46, "PBEsol": -6.22, "HSE06": -6.14, "DD-PBE0": -6.16}, "r²SCAN_lowest_sites": {"cell 1": {"from_its_crystal_eV": -3.54, "charge_correction_in_that_eV": 0.26, "film's_bonds_changed": {"broken": {"Si–N": 6, "Si–C": 2, "B–N": 1}, "made": {"Si–N": 3, "Si–C": 2, "Si–Si": 2, "B–N": 1, "C–N": 1}}, "guest's_Bader_charge_e": 2.5, "cell's_moment_μB": 0}, "cell 2": {"charge_correction_in_that_eV": 0.32, "film's_bonds_changed": {"broken": {"Si–N": 6, "Si–C": 1, "B–N": 2, "B–C": 1, "N–H": 1}, "made": {"Si–N": 5, "Si–B": 1, "B–C": 1, "B–N": 2, "N–H": 1}}, "neighbours_Å": "N 1.83, N 1.91, N 1.92, N 2.11", "guest's_Bader_charge_e": 2.5, "cell's_moment_μB": 0}, "cell 3": {"from_its_crystal_eV": -1.95, "charge_correction_in_that_eV": 0.36, "film's_bonds_changed": {"broken": {"Si–N": 3, "B–C": 2}, "made": {"Si–N": 2, "Si–B": 1, "B–N": 2, "B–C": 1}}, "neighbours_Å": "N 1.89, N 1.92, C 2.02, B 2.32, N 2.47", "guest's_Bader_charge_e": 2.4, "cell's_moment_μB": 0}}}, "+3": {"mean_from_its_crystal_eV": {"r²SCAN": 0.36, "r²SCAN+rVV10": 0.26, "PBEsol": 0.45}, "mean_from_the_free_atom_eV": {"r²SCAN": -3.22, "r²SCAN+rVV10": -3.48, "PBEsol": -3.36, "HSE06": -3.37, "DD-PBE0": -3.43}, "r²SCAN_lowest_sites": {"cell 1": {"from_its_crystal_eV": -0.5, "charge_correction_in_that_eV": 1.98, "film's_bonds_changed": {"broken": {"Si–N": 4, "B–C": 1}, "made": {"Si–N": 4, "Si–C": 1, "B–N": 1}}, "neighbours_Å": "N 1.82, N 1.83, N 1.93, N 1.99", "guest's_Bader_charge_e": 2.52, "cell's_moment_μB": 0, "atoms_within_3.6_Å_of_the_guest_xyz": "N -1.30 0.00 -1.27; N 0.09 -1.30 1.28; N 0.12 1.61 1.07; N 1.52 -0.39 -1.22; H 0.17 1.20 2.02; H 1.09 -0.99 -1.93; B -0.91 -2.23 1.60; Si -2.41 -1.32 -0.96; Si 1.67 2.43 0.66; Si 1.57 -1.56 2.11; N 1.73 2.33 -1.07; Si -1.10 0.83 -2.80; N -1.65 -2.69 0.34; Si 2.44 1.01 -1.86; Si 3.00 -1.08 -0.55; Si -1.58 2.54 1.28; N -2.82 1.59 0.62; C 3.04 -1.45 1.17"}, "cell 2": {"charge_correction_in_that_eV": 1.9, "film's_bonds_changed": {"broken": {"Si–N": 5, "Si–C": 1, "B–N": 2, "B–C": 1, "N–H": 1}, "made": {"Si–N": 5, "B–C": 1, "B–N": 2, "N–H": 1}}, "guest's_Bader_charge_e": 2.49, "cell's_moment_μB": 0}, "cell 3": {"from_its_crystal_eV": 0.98, "charge_correction_in_that_eV": 1.94, "film's_bonds_changed": {"broken": {"B–N": 3}, "made": {"B–N": 2}}, "neighbours_Å": "N 1.81, N 1.81, N 1.95, N 2.08", "guest's_Bader_charge_e": 2.5, "cell's_moment_μB": 0}}}}, "charges_with_no_value": {"+2": "In r²SCAN much of the spin lies in the film, away from the guest, in most or all of the cells."}, "doubts": ["Some of these results are doubtful; see the notes after them."], "notes_on_the_results": {"doubts": ["At charge 0 in cell 1, the guest binds to or undoes a flaw of the cell's own (C with 3 bonds, N with 4 bonds, Si with 3 bonds, Si with 5 bonds), which may hold some of the charge, and may be rarer in a real film.", "At charge 0 in cell 2, in r²SCAN, r²SCAN+rVV10 and PBEsol, a hole lies in the film, or in a new bond between its anions.", "At charge 0 in cell 2, in HSE06 and DD-PBE0, much of the spin lies in the film, away from the guest.", "At charge 0 in cell 2, the guest binds to or undoes a flaw of the cell's own (N with 2 bonds), which may hold some of the charge, and may be rarer in a real film.", "At charge 0 in cell 3, the guest binds to or undoes a flaw of the cell's own (N with 4 bonds), which may hold some of the charge, and may be rarer in a real film.", "At charge 0 in cell 3, the charge may only just stay at the guest, as it didn't in the search's first look, which can have been at another site.", "At charge 0, the cells' sites rank quite differently in PBEsol than in r²SCAN, so the mean there is probably too high, and its levels unsure.", "At charge +1 in cell 1, the guest binds to or undoes a flaw of the cell's own (C with 3 bonds, N with 4 bonds, Si with 3 bonds, Si with 5 bonds), which may hold some of the charge, and may be rarer in a real film.", "At charge +1 in cell 2, the guest binds to or undoes a flaw of the cell's own (N with 2 bonds), which may hold some of the charge, and may be rarer in a real film.", "At charge +1 in cell 2, the film ends 2.65 eV lower in r²SCAN once the guest is taken out again, and that gain isn't counted.", "At charge +1 in cell 3, the guest binds to or undoes a flaw of the cell's own (N with 4 bonds), which may hold some of the charge, and may be rarer in a real film.", "At charge +1, the cells' sites rank quite differently in PBEsol than in r²SCAN, so the mean there is probably too high, and its levels unsure.", "At charge +3 in cell 1, the guest binds to or undoes a flaw of the cell's own (N with 4 bonds, Si with 3 bonds, Si with 5 bonds), which may hold some of the charge, and may be rarer in a real film.", "At charge +3 in cell 2, the guest binds to or undoes a flaw of the cell's own (N with 2 bonds), which may hold some of the charge, and may be rarer in a real film.", "At charge +3 in cell 2, the film ends 2.65 eV lower in r²SCAN once the guest is taken out again, and that gain isn't counted.", "At charge +3 in cell 3, the guest binds to or undoes a flaw of the cell's own (B with 4 bonds), which may hold some of the charge, and may be rarer in a real film.", "At charge +3, the cells' sites rank quite differently in PBEsol than in r²SCAN, so the mean there is probably too high, and its levels unsure."]}, "run_times": ["the guest's starting places, by geometry alone, 3 runs: 11 to 12 s each on 4 vCPUs (AMD EPYC).", "relaxations with a learned potential, and not DFT, 24 runs (125 atoms): 4 to 28 s each on one shared H100.", "relaxations at each charge, in r²SCAN at the searches' cutoff, in our DFT code, 3 runs (125 atoms): 799 to 1,285 s each on 8 vCPUs (AMD EPYC).", "relaxations at each charge, in r²SCAN at the searches' cutoff, in our DFT code, 8 runs (125 atoms): 87 to 759 s each on 4 vCPUs (AMD EPYC 9755, AMD EPYC 9845, Intel Xeon).", "single points in r²SCAN, then r²SCAN+rVV10, then PBEsol, with the search for lower states, in our DFT code, 12 runs (124 to 125 atoms): 41 to 354 s each on 8 vCPUs (AMD EPYC, AMD EPYC 9755, Intel Xeon).", "single points in HSE06, then DD-PBE0, with the search for lower states, in our DFT code, 4 runs (124 to 125 atoms): 13 to 23 s each on one H200.", "relaxations of the film with the guest taken out, in r²SCAN at the searches' cutoff, in our DFT code, 5 runs (124 atoms): 234 to 430 s each on 4 vCPUs (AMD EPYC 9755).", "single points in r²SCAN, with the search for lower states, in our DFT code, 5 runs (124 atoms): 196 to 432 s each on 8 vCPUs (AMD EPYC 9755).", "single points in HSE06, then DD-PBE0, with the search for lower states, in our DFT code, 4 runs (125 atoms): 143 to 634 s each on 16 vCPUs (AMD EPYC, AMD EPYC 9755, Intel Xeon).", "single points in HSE06, then DD-PBE0, with the search for lower states, in our DFT code, 4 runs (125 atoms): 14 to 34 s each on one H100.", "the free atom in r²SCAN, in our DFT code (1 atoms): 227 s on 8 vCPUs (AMD EPYC).", "the free atom in r²SCAN+rVV10, in our DFT code (1 atoms): 298 s on 8 vCPUs (AMD EPYC).", "the free atom in PBEsol, in our DFT code (1 atoms): 52 s on 8 vCPUs (AMD EPYC).", "the free atom in HSE06, in our DFT code (1 atoms): 107 s on 8 vCPUs (AMD EPYC).", "the free atom in DD-PBE0, in our DFT code (1 atoms): 137 s on 8 vCPUs (AMD EPYC).", "the guest's own crystal, relaxed in r²SCAN, in our DFT code (1 atoms): 9 s on 8 vCPUs (AMD EPYC).", "the guest's own crystal, relaxed in r²SCAN+rVV10, in our DFT code (1 atoms): 8 s on 8 vCPUs (AMD EPYC).", "the guest's own crystal, relaxed in PBEsol, in our DFT code (1 atoms): 6 s on 8 vCPUs (AMD EPYC)."]}